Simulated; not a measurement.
{"formula": "CsPb2Br5", "space_group": "I4/mcm", "property": "relaxed structure and ground state", "method": {"name": "PBE+D3", "program": "dft", "in_general": "The crystal is relaxed with density functional theory in a plane-wave PAW code, using PBE+D3, with spin. That is PBE, a GGA functional, with the D3(BJ) correction for dispersion forces. DFT starts from a learned potential's guess (PET-MAD or PET-OMat) where that lies near the starting structure, and from the starting structure too where the guess goes far. A few collinear magnetic orders are tried wherever a moment survives, and the relaxation keeps the starting symmetry unless such an order lowers it. All this is at 0 K, for perfectly ordered crystals, without zero-point energy, spin–orbit coupling or a Hubbard U.", "caveats": ["Spin–orbit coupling, which is left out, may narrow this gap. In our tests on 186 insulators with lead, pooled over methods from PBE and r²SCAN to hybrids and G₀W₀, it took 0.3 eV off the gap in the median, and up to 1.4."]}, "values": {"volume_Å3_per_atom": 34.03, "density_g_per_cm3": 5.78, "formation_energy_eV_per_atom": -1.188, "band_gap_eV": 3.06, "least_direct_gap_eV": 3.27, "magnetic_order": "none"}, "structure": {"cell": {"a": 8.476, "c": 15.157}, "sites": [["Cs", "4a", 0, 0, 0.25], ["Pb", "8h", 0.1646, 0.6646, 0], ["Br", "4c", 0, 0, 0], ["Br", "16l", 0.1517, 0.6517, 0.3703]], "relaxed_in": "PBE+D3", "starting_structure": "a calculated one from the Materials Project", "before_relaxation": {"space_group": "I4/mcm", "cell": {"a": 8.537, "c": 15.586}, "sites": [["Cs", "4a", 0, 0, 0.25], ["Pb", "8h", 0.1674, 0.6674, 0], ["Br", "4c", 0, 0, 0], ["Br", "16l", 0.1538, 0.6538, 0.3736]]}}, "notes_on_the_results": {"notes": ["Relaxed CsPb₂Br₅: space group I4/mcm, 16 atoms in the primitive cell, 34.03 Å³ per atom, 5.78 g/cm³", "Neighbours: Cs has 10 Br (8 at 3.70 and 2 at 3.79 Å). Pb has 8 Br (2 at 2.95, 2 at 3.17 and 4 at 3.33 Å). Br1 has 4 Pb at 3.17 Å and 2 Cs at 3.79 Å. Br2 has 3 Pb (1 at 2.95 and 2 at 3.33 Å) and 2 Cs at 3.70 Å. The shortest Pb–Pb distance is 3.95 Å.", "Formation energy: −1.188 eV per atom, from bcc Cs (space group Im-3m), fcc Pb (space group Fm-3m) and solid Br₂ (space group Cmce).", "Magnetism: no moments survive from a start with parallel spins.", "Band gap (PBE+D3): 3.06 eV, indirect, from a point near k = (0.5, 0, 0.03) to the zone-boundary point k = (0, 0, 1). The least direct gap is 3.27 eV, at the zone-boundary point k = (0, 0, 1). Spin–orbit coupling, which is left out, may narrow this gap. In our tests on 186 insulators with lead, pooled over methods from PBE and r²SCAN to hybrids and G₀W₀, it took 0.3 eV off the gap in the median, and up to 1.4. Here k is in the reciprocal axes of the conventional cell."]}, "run_times": {"this_calculation": ["The learned potential PET-MAD, first guess at the structure, which DFT may not use (16 atoms): 8 s on 4 vCPUs (AMD EPYC).", "PBE+D3 single point, 2 runs (16 atoms): 7 s (75 k-points) and 9 s (16 k-points, spin-polarised) on 4 vCPUs (AMD EPYC).", "PBE+D3 relaxation (16 atoms, 16 k-points, 7 steps): 15 s on 4 vCPUs (AMD EPYC).", "PBE+D3 single point with band energies, 2 runs (16 atoms, 16 k-points): 11 s (bands at 31 k-points) and 12 s (bands at 38 k-points) on 4 vCPUs (AMD EPYC).", "s-dftd3, D3 dispersion energies at several volumes (16 atoms): 1 s on 4 vCPUs (AMD EPYC).", "Together these used 4.2 vCPU-minutes."]}}